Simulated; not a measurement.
{"formula": "LuAl2", "space_group": "Fd-3m", "property": "relaxed structure and ground state", "method": {"name": "B3LYP", "program": "dft", "in_general": "The crystal is relaxed with density functional theory in a plane-wave PAW code, using B3LYP, a hybrid functional that was fitted to molecules, with a fifth of exact exchange, with spin. DFT starts from a learned potential's guess (PET-MAD or PET-OMat) where that lies near the starting structure, and from the starting structure too where the guess goes far. A few collinear magnetic orders are tried wherever a moment survives, and the relaxation keeps the starting symmetry unless such an order lowers it. All this is at 0 K, for perfectly ordered crystals, without zero-point energy, spin–orbit coupling, a Hubbard U or long-range dispersion forces. Here r²SCAN relaxes each crystal first and searches its magnetic orders. B3LYP then relaxes it again on a coarser k-mesh, and its energy is corrected to the usual mesh by the change that r²SCAN shows between the two. In HSE06, where we tested it, that leaves an error of about 2 meV per atom in an insulator, and up to 20 in a metal. Where both functionals give a crystal no moments and a gap of over 0.15 eV, and r²SCAN shows that the coarser mesh displaces its structure, that is corrected in the same way."}, "notes": ["B3LYP began from r²SCAN's result, and ran on a coarser k-mesh. Its energy is corrected to the usual mesh by the change that r²SCAN shows between the two, which in a metal leaves it uncertain by 5 to 20 meV per atom."], "values": {"volume_Å3_per_atom": 19.67, "density_g_per_cm3": 6.44, "formation_energy_eV_per_atom": -0.535, "band_gap_eV": 0.0, "magnetic_order": "none"}, "structure": {"origin_choice": 2, "cell": {"a": 7.787}, "sites": [["Lu", "8a", 0.125, 0.125, 0.125], ["Al", "16d", 0.5, 0.5, 0.5]], "relaxed_in": "B3LYP", "starting_structure": "a calculated one from the Materials Project", "before_relaxation": {"space_group": "Fd-3m", "origin_choice": 2, "cell": {"a": 7.712}, "sites": [["Lu", "8a", 0.125, 0.125, 0.125], ["Al", "16d", 0.5, 0.5, 0.5]]}}, "notes_on_the_results": {"notes": ["Relaxed LuAl₂: space group Fd-3m, 6 atoms in the primitive cell, 19.67 Å³ per atom, 6.44 g/cm³", "Neighbours: Lu has 12 Al at 3.23 Å and 4 Lu at 3.37 Å. Al has 6 Al at 2.75 Å and 6 Lu at 3.23 Å [icosahedron].", "Formation energy: −0.535 eV per atom, from hcp Lu (space group P6_3/mmc, ferromagnetic in the lowest state that our search found in B3LYP, unlike the real metal) and fcc Al (space group Fm-3m).", "Magnetism: no moments. No lower state with moments came from a search in r²SCAN.", "r²SCAN had relaxed the crystal to 19.04 Å³ per atom.", "Band gap (B3LYP): none, so it is a metal."]}, "run_times": {"this_calculation": ["r²SCAN single point, 11 runs (6 atoms): from 4 s (5×5×5 k-mesh) to 9 s (8×8×8 k-mesh, light settings) on 4 vCPUs, summing to 70 s.", "r²SCAN single point, 3 runs (12 atoms, spin-polarised, light settings): from 4 s (256 k-points) to 10 s (216 k-points) on 16 vCPUs (AMD EPYC), summing to 22 s.", "r²SCAN relaxation (6 atoms, 7×7×7 k-mesh, 4 steps): 9 s on 4 vCPUs (AMD EPYC).", "B3LYP relaxation (6 atoms, 5×5×5 k-mesh, 4 steps): 72 s on 16 vCPUs (Intel Xeon).", "Together these used 30 vCPU-minutes."]}}